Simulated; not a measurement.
{"formula": "HgIn2S4", "space_group": "Fd-3m", "property": "the gap and the moments in a hybrid functional", "method": {"name": "a hybrid functional, starting from the crystal as relaxed in r²SCAN", "program": "dft", "settings": {"hybrid": "r2SCANh"}, "run_in": "r²SCANh", "as_run": ["The DFT code calculated the crystal as relaxed in r²SCAN, with no atom moved, in r²SCANh, which has 10% exact exchange at every range, with the rest of exchange and correlation from r²SCAN."], "in_general": "Bands and any moments are made self-consistent in the hybrid from the ground state's magnetic order, with atoms held and without spin–orbit coupling. The less a crystal screens, the more exact exchange it needs. In our tests against 125 nonmagnetic solids' measured gaps, HSE06 was mostly nearer where PBE0 gave under 5 eV, which averaged 0.5 too wide. PBE0 was nearer above. Beyond 6.5 eV both fell short. The DFT code gives the levels and the moments, and our own scripts find the band edges among them."}, "notes": ["The DFT code calculated the crystal as relaxed in r²SCAN, with no atom moved, in r²SCANh, which has 10% exact exchange at every range, with the rest of exchange and correlation from r²SCAN."], "structure": {"origin_choice": 2, "cell": {"a": 10.943}, "sites": [["Hg", "8a", 0.125, 0.125, 0.125], ["In", "16d", 0.5, 0.5, 0.5], ["S", "32e", 0.2601, 0.2601, 0.2601]], "relaxed_in": "r²SCAN", "starting_structure": "a measured one from the Crystallography Open Database"}, "values": {"band_gap_by_r²SCANh_in_eV": 1.48}, "notes_on_the_results": {"notes": ["Band gap (r²SCANh): 1.48 eV, indirect, from a point near k = (0.56, 0.56, 0) to Γ. The least direct gap is 1.74 eV, at Γ. r²SCAN's own gap is 0.93 eV, and its least direct gap is 1.20 eV. Here k is in the reciprocal axes of the conventional cell."]}, "run_times": {"this_calculation": ["r²SCANh single point (14 atoms, 4×4×4 k-mesh): 29 s on 16 vCPUs (AMD EPYC).", "r²SCANh single point with band energies (14 atoms, 4×4×4 k-mesh, bands at 1 k-point): 41 s on 16 vCPUs (Intel Xeon).", "Together these used 19 vCPU-minutes."]}}